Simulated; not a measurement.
{"material": "amorphous SiO₂/largely crystalline HfO₂ with an oxide layer of 75% Th and 25% Ge", "family": "dipole layers between amorphous silica and largely crystalline hafnia", "design": {"dopant": "Ge", "codopant": "Th", "share": 75}, "added_cations_1e14_per_cm2": {"Ge": 1.81, "Th": 5.44}, "method": "Learned potentials made this structure. NEP89 quenched the two films, and PET-MAD relaxed them, and then, with every mass set to 25 u, melted the middle of the stack at 5000 K, held it at 3200 K for 4.5 ps, cooled it to 1400 K in 9 ps and then to 100 K, and relaxed it. r²SCAN at 500 eV (PAW, Γ point, dipole correction) then relaxed it for up to 12 steps, towards 0.12 eV/Å. Atoms tagged 0 stayed where the potentials put them, and those tagged 2 moved as one body. The undoped stacks' and crystalline oxides' values were calculated beforehand in the DFT code, with the same PAW files. A threshold shift is the vacuum step of a blank, which is the same stack with a layer of HfO₂, less this stack's.", "check_against_measurements": "This method missed its check: for six elements, differences between mean shifts were 0.32 V off, where 0.25 was allowed and predicting no change gives 0.44. That supports a large change's direction, and not its size. The other quantities are unchecked. No measured shift was compared for Ge. No measured shift was compared for Th.", "limits": "There is no silicon channel, gate metal or fixed charge, and the layer was put at the interface by hand. The potentials have no explicit long-range electrostatics. PET-MAD's energies favour large dipoles more than r²SCAN's do, so it probably exaggerates differences between layers. The slab's free faces can set its gap. The melt's height is fixed by an assumed volume for each oxide, which the added thickness mostly repeats.", "note": "This is one small glass. Its step scatters from glass to glass by 0.6 to 1.2 V, depending on the layer, so only the mean of many is a prediction. A state's shares are as the DFT code divides it among the atoms, and another division would give other shares.", "zero_of_the_shifts": "The blank only adds HfO₂ to HfO₂, which should shift nothing, yet its vacuum step lies 0.26 ± 0.05 V from that of the stack with no layer, for an unknown cause. So the zero of these shifts is unsure by about that much, and those from the blank were mostly more negative than the measured ones.", "threshold_shift_of_all_cells_V": {"mean": -0.305, "standard_error": 0.062, "cells": 126, "mean_from_the_stack_with_no_layer": -0.036}, "r2SCAN": {"vacuum_step_hafnia_less_silica_eV": -2.454, "slab_gap_eV": 3.632, "highest_filled_state_shares": {"O": 0.95, "Si": 0.02, "Hf": 0.0, "Th": 0.03, "Ge": 0.0}, "lowest_empty_state_shares": {"O": 0.4, "Si": 0.0, "Hf": 0.6, "Th": 0.0, "Ge": 0.0}, "threshold_shift_V": 0.827, "largest_force_left_eV_per_angstrom": 0.085, "dopants": {"Ge": {"effective_coordination_number": 3.97, "oxygen_bond_angstrom": 1.751, "share_of_its_oxygens_on_Si": 0.29, "share_of_its_oxygens_on_Hf": 0.14}, "Th": {"effective_coordination_number": 4.52, "oxygen_bond_angstrom": 2.268, "share_of_its_oxygens_on_Si": 0.7, "share_of_its_oxygens_on_Hf": 0.26}}, "Si_O_Si_bridges": 37, "oxygens_on_one_Si": 22, "O_O_bonds": 0}, "structure_from_the_learned_potentials": {"cell_angstrom": [10.5, 10.5, 30.0], "elements": "O O O Si O Si Si Si O O O O O O Si O Si Si O O O O O O Si O Si O O Si Si Si O Si O O O Si Si O O O O O O O O Si O O O Si O Si O O O O O O Si O Si O Si O Si O Si O Si O O O O O O O Hf O O O O O O Hf Hf Hf O Hf O Hf O O Hf O O O O O O O O O O Hf O O Hf O O O O Hf O Hf Hf O O O O Hf O Hf O O Hf O O O Hf Hf O O Hf Hf Hf Hf O Hf Hf O O Hf O Th Th Ge O O Ge O O O Th O O O O O Th O Th Th O O O O", "tags": "101000111111111001111000110001010101111100111011101011100000001001110000112112112122122211111222121211211222112211112222212112211111212222212221111111111111111111111111", "positions_angstrom": [[5.586, 7.828, 11.893], [4.009, 0.845, 5.922], [0.297, 8.013, 13.739], [4.506, 9.771, 6.036], [3.148, 3.468, 6.389], [2.521, 4.906, 6.985], [3.519, 4.891, 9.914], [8.345, 3.063, 9.113], [7.059, 10.451, 12.277], [3.358, 3.409, 12.823], [2.499, 1.599, 11.078], [1.839, 6.105, 14.574], [2.201, 4.223, 10.599], [10.145, 1.23, 17.206], [9.409, 7.078, 14.103], [4.399, 2.02, 8.282], [7.486, 9.611, 6.228], [5.426, 2.645, 9.363], [3.472, 9.75, 19.098], [5.864, 1.703, 10.598], [9.191, 3.287, 14.177], [7.993, 0.663, 6.087], [10.472, 0.589, 6.471], [8.596, 8.468, 5.814], [5.852, 0.235, 11.257], [6.694, 5.73, 10.86], [9.773, 7.464, 6.369], [3.448, 8.718, 5.325], [9.188, 4.302, 8.499], [5.289, 1.124, 15.875], [3.411, 1.947, 6.984], [1.902, 7.448, 13.695], [0.634, 7.739, 5.48], [2.21, 3.08, 11.754], [2.069, 1.305, 7.642], [4.415, 0.112, 12.109], [2.216, 7.203, 12.116], [2.946, 0.084, 11.378], [1.669, 8.882, 17.604], [10.079, 0.93, 13.503], [2.666, 6.396, 6.277], [0.243, 10.16, 8.867], [1.056, 7.816, 9.941], [4.699, 3.832, 10.146], [3.126, 8.358, 14.217], [9.349, 5.873, 6.297], [5.913, 9.805, 9.957], [2.058, 8.371, 11.031], [3.179, 9.336, 10.294], [8.902, 1.745, 8.365], [6.776, 3.185, 8.667], [9.834, 4.478, 7.01], [4.039, 6.247, 10.58], [0.044, 2.455, 13.794], [8.556, 3.012, 10.693], [1.863, 9.152, 7.165], [10.144, 7.732, 7.946], [6.03, 9.548, 5.455], [9.42, 3.087, 6.205], [0.948, 4.583, 7.159], [9.185, 1.55, 6.765], [3.348, 5.159, 8.342], [5.568, 6.857, 10.574], [7.209, 9.273, 7.791], [2.166, 7.961, 6.051], [0.755, 3.068, 12.456], [10.314, 8.634, 9.278], [9.235, 8.825, 10.457], [1.078, 0.036, 7.527], [4.611, 9.432, 7.634], [5.838, 8.989, 8.589], [5.655, 7.423, 8.977], [8.695, 6.125, 19.005], [3.15, 4.553, 20.39], [1.7, 4.364, 24.622], [3.352, 2.536, 18.896], [5.619, 6.151, 19.054], [4.139, 0.855, 24.672], [9.844, 0.897, 19.196], [9.613, 6.335, 15.506], [1.736, 2.617, 22.666], [8.352, 4.378, 20.773], [1.699, 0.864, 24.619], [6.952, 7.858, 24.623], [5.888, 0.852, 20.978], [5.577, 4.358, 23.149], [0.329, 4.36, 23.147], [8.245, 6.107, 24.247], [0.64, 4.342, 21.026], [7.263, 2.629, 20.559], [4.401, 0.895, 17.209], [1.944, 6.153, 20.642], [5.964, 9.595, 18.976], [4.142, 4.357, 24.673], [5.577, 0.856, 23.15], [9.39, 0.86, 24.675], [4.752, 5.153, 14.558], [1.738, 9.608, 22.665], [5.491, 7.23, 16.101], [9.393, 4.359, 24.672], [4.012, 4.882, 17.288], [0.595, 7.879, 20.958], [9.708, 2.612, 22.857], [6.26, 3.28, 13.266], [0.646, 0.799, 20.947], [8.243, 9.606, 24.248], [9.713, 9.612, 22.859], [4.46, 2.606, 22.859], [7.291, 9.614, 20.528], [8.652, 2.674, 18.906], [6.987, 6.109, 22.664], [9.711, 6.109, 22.853], [0.762, 6.009, 19.044], [4.696, 4.228, 19.099], [5.812, 7.902, 20.94], [9.862, 4.368, 19.352], [8.242, 2.609, 24.25], [4.462, 9.606, 22.857], [6.988, 9.603, 22.666], [6.952, 4.361, 24.62], [1.701, 7.857, 24.616], [4.673, 0.884, 19.264], [1.738, 6.105, 22.66], [9.812, 7.822, 19.316], [8.333, 7.836, 20.787], [4.462, 6.106, 22.857], [0.326, 0.862, 23.149], [3.176, 7.736, 20.55], [6.766, 4.567, 16.565], [5.833, 4.353, 20.96], [2.125, 9.712, 20.637], [2.073, 2.642, 20.566], [9.393, 7.857, 24.669], [3.21, 0.948, 20.856], [0.329, 7.858, 23.144], [5.58, 7.856, 23.15], [2.993, 6.106, 24.245], [2.992, 2.608, 24.248], [4.142, 7.856, 24.673], [7.158, 6.123, 20.51], [2.993, 9.605, 24.247], [6.985, 2.607, 22.667], [6.949, 0.857, 24.62], [4.636, 8.025, 19.114], [1.094, 2.567, 15.045], [7.843, 4.424, 12.213], [8.389, 3.049, 16.378], [4.692, 3.504, 13.921], [5.938, 2.62, 19.008], [10.184, 4.257, 17.295], [5.314, 5.503, 16.217], [0.299, 7.985, 17.327], [6.792, 1.621, 16.186], [1.963, 10.051, 16.56], [9.168, 9.753, 12.478], [8.383, 0.903, 20.692], [8.835, 9.576, 19.029], [4.332, 2.304, 15.17], [8.259, 8.256, 13.957], [0.769, 2.58, 19.084], [1.024, 5.928, 16.571], [2.8, 7.702, 17.773], [5.353, 8.354, 14.075], [1.86, 1.691, 16.87], [1.606, 9.748, 11.959], [5.378, 10.295, 14.974], [9.145, 6.034, 12.913], [0.958, 9.652, 18.955]]}, "structure_after_r2SCAN": {"cell_angstrom": [10.5, 10.5, 30.0], "elements": "O O O Si O Si Si Si O O O O O O Si O Si Si O O O O O O Si O Si O O Si Si Si O Si O O O Si Si O O O O O O O O Si O O O Si O Si O O O O O O Si O Si O Si O Si O Si O Si O O O O O O O Hf O O O O O O Hf Hf Hf O Hf O Hf O O Hf O O O O O O O O O O Hf O O Hf O O O O Hf O Hf Hf O O O O Hf O Hf O O Hf O O O Hf Hf O O Hf Hf Hf Hf O Hf Hf O O Hf O Th Th Ge O O Ge O O O Th O O O O O Th O Th Th O O O O", "tags": "101000111111111001111000110001010101111100111011101011100000001001110000112112112122122211111222121211211222112211112222212112211111212222212221111111111111111111111111", "positions_angstrom": [[5.54, 7.906, 11.857], [4.009, 0.845, 5.922], [0.26, 8.181, 13.665], [4.506, 9.771, 6.036], [3.148, 3.468, 6.389], [2.521, 4.906, 6.985], [3.513, 4.919, 9.911], [8.337, 3.065, 9.101], [6.975, 10.48, 12.297], [3.345, 3.385, 12.781], [2.443, 1.64, 11.033], [1.83, 6.42, 14.694], [2.181, 4.267, 10.575], [9.989, 1.655, 17.248], [9.361, 7.286, 14.061], [4.399, 2.02, 8.282], [7.486, 9.611, 6.228], [5.42, 2.678, 9.346], [3.321, 10.196, 19.221], [5.851, 1.747, 10.594], [9.137, 3.434, 14.132], [7.993, 0.663, 6.087], [10.472, 0.589, 6.471], [8.596, 8.468, 5.814], [5.815, 0.277, 11.227], [6.67, 5.77, 10.877], [9.773, 7.464, 6.369], [3.448, 8.718, 5.325], [9.188, 4.302, 8.499], [5.2, 1.403, 15.974], [3.411, 1.947, 6.984], [1.895, 7.684, 13.696], [0.634, 7.739, 5.48], [2.179, 3.121, 11.716], [2.069, 1.305, 7.642], [4.368, 0.151, 12.076], [2.216, 7.291, 12.149], [2.891, 0.127, 11.336], [1.473, 9.287, 17.644], [10.082, 1.066, 13.54], [2.666, 6.396, 6.277], [0.243, 10.16, 8.867], [1.016, 7.817, 9.96], [4.694, 3.862, 10.132], [3.072, 8.675, 14.134], [9.349, 5.873, 6.297], [5.896, 9.847, 9.934], [2.029, 8.408, 11.016], [3.146, 9.37, 10.273], [8.902, 1.745, 8.365], [6.775, 3.202, 8.646], [9.834, 4.478, 7.01], [4.014, 6.277, 10.587], [0.006, 2.605, 13.784], [8.534, 3.008, 10.685], [1.863, 9.152, 7.165], [10.144, 7.732, 7.946], [6.03, 9.548, 5.455], [9.42, 3.087, 6.205], [0.948, 4.583, 7.159], [9.185, 1.55, 6.765], [3.348, 5.159, 8.342], [5.541, 6.892, 10.581], [7.209, 9.273, 7.791], [2.166, 7.961, 6.051], [0.725, 3.16, 12.429], [10.288, 8.64, 9.274], [9.194, 8.859, 10.435], [1.078, 0.036, 7.527], [4.611, 9.432, 7.634], [5.838, 8.989, 8.589], [5.655, 7.423, 8.977], [8.468, 6.544, 19.038], [2.941, 5.041, 20.357], [1.507, 4.819, 24.67], [3.175, 2.98, 18.926], [5.422, 6.611, 19.106], [3.946, 1.31, 24.72], [9.669, 1.34, 19.241], [9.565, 6.628, 15.506], [1.542, 3.072, 22.713], [8.163, 4.818, 20.822], [1.506, 1.319, 24.666], [6.759, 8.313, 24.67], [5.708, 1.304, 21.041], [5.384, 4.813, 23.196], [0.136, 4.816, 23.194], [8.052, 6.562, 24.294], [0.445, 4.796, 21.078], [7.076, 3.077, 20.596], [4.255, 1.241, 17.297], [1.731, 6.621, 20.684], [5.802, 10.025, 19.053], [3.949, 4.812, 24.72], [5.384, 1.311, 23.197], [9.197, 1.315, 24.722], [4.563, 5.287, 14.485], [1.544, 10.064, 22.712], [5.449, 7.45, 15.839], [9.2, 4.814, 24.72], [3.934, 5.261, 17.251], [0.378, 8.338, 20.985], [9.515, 3.067, 22.904], [6.238, 3.435, 13.32], [0.442, 1.229, 21.006], [8.05, 10.062, 24.296], [9.52, 10.067, 22.906], [4.267, 3.062, 22.907], [7.129, 10.063, 20.577], [8.462, 3.103, 18.944], [6.794, 6.564, 22.711], [9.518, 6.564, 22.901], [0.534, 6.446, 19.099], [4.513, 4.681, 19.097], [5.614, 8.35, 21.021], [9.667, 4.793, 19.38], [8.049, 3.064, 24.297], [4.269, 10.061, 22.904], [6.795, 10.058, 22.713], [6.759, 4.816, 24.667], [1.508, 8.312, 24.664], [4.501, 1.335, 19.333], [1.545, 6.56, 22.708], [9.593, 8.222, 19.341], [8.129, 8.261, 20.825], [4.269, 6.562, 22.904], [0.133, 1.317, 23.197], [2.97, 8.189, 20.661], [6.662, 4.853, 16.482], [5.635, 4.806, 21.006], [1.929, 10.183, 20.688], [1.894, 3.126, 20.601], [9.2, 8.312, 24.716], [3.009, 1.429, 20.913], [0.136, 8.313, 23.192], [5.387, 8.311, 23.197], [2.8, 6.561, 24.292], [2.799, 3.063, 24.295], [3.949, 8.311, 24.72], [6.956, 6.552, 20.55], [2.8, 10.06, 24.294], [6.792, 3.062, 22.714], [6.756, 1.312, 24.667], [4.447, 8.476, 19.242], [1.022, 2.833, 15.047], [7.86, 4.483, 12.191], [8.313, 3.34, 16.369], [4.635, 3.641, 13.895], [5.748, 3.075, 19.065], [10.056, 4.639, 17.348], [5.212, 5.758, 16.068], [0.109, 8.395, 17.388], [6.685, 1.915, 16.341], [1.81, 10.401, 16.556], [9.198, 9.909, 12.402], [8.201, 1.355, 20.743], [8.676, 10.011, 19.102], [4.244, 2.553, 15.232], [8.246, 8.481, 13.9], [0.584, 3.006, 19.152], [0.911, 6.309, 16.632], [2.613, 8.128, 17.902], [5.333, 8.735, 13.949], [1.767, 2.032, 16.899], [1.53, 9.812, 11.891], [5.307, 10.583, 15.085], [9.064, 6.18, 12.94], [0.825, 10.15, 18.962]]}, "run_times": ["melt and quench of 2 cells with the learned potential PET-MAD, 64 runs (168 atoms): 3,576 to 6,918 s each on 4 vCPUs (AMD EPYC, Intel Xeon).", "r²SCAN relaxation, 127 runs (168 atoms): 183 to 1,219 s each on 16 vCPUs (AMD EPYC, Intel Xeon).", "HSE06 single point, 4 runs (168 atoms): 518 to 1,259 s each on 16 vCPUs (AMD EPYC, Intel Xeon)."]}